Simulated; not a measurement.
{"formula": "C12H12I3N2Sb", "space_group": "P-1", "property": "Mössbauer parameters", "of": {"nucleus": "121Sb"}, "method": {"name": "r²SCAN+rVV10", "program": "dft", "known_error": "In our tests its isomer shifts missed 16 measured ones by 0.5 mm/s on average, and its quadrupole couplings missed 83 measured ones of various elements, three of them Sb's, by 10% in the median."}, "notes": ["The parameters are for atoms at rest. Velocities are for the γ ray of 37.13 keV. The coupling is eQVzz, for the ground level's tabulated quadrupole moment Q of −543 mb (Stone, IAEA, INDC(NDS)-0833, 2021).", "The isomer shift is against InSb, from the density at the nucleus by a straight line that is fitted to the measured shifts of 16 sites. In our tests that line put InSb itself at +0.47 mm/s, and not at zero. How well it ranks similar crystals hasn't been tested.", "Spin–orbit coupling is left out, which can move the gradients at and beside Sb and I. In our tests it moved some heavy elements' by next to nothing, and Bi's in Bi₂Se₃ by over half.", "The remaining notes are on the crystal's structure and ground state.", "The gap in r²SCAN+rVV10 is typically 20 to 30% too narrow, by our tests.", "With spin–orbit coupling a gap in r²SCAN+rVV10 is usually too narrow, so it needn't be nearer the real one than the gap without."], "caution": "The crystal's structure or ground state is in some doubt; see the notes after the results.", "values": {"sites": {"Sb": {"isomer_shift_mm_per_s": -8.56, "quadrupole_coupling_mm_per_s": -7.98, "Vzz_1e21_V_per_m2": 18.2, "asymmetry": 0.34, "Vzz_axis": "towards a neighbouring N"}}}, "structure": {"cell": {"a": 9.054, "b": 9.932, "c": 10.985, "alpha": 63.76, "beta": 73.96, "gamma": 85.38}, "sites": [["N", "2i", 0.122, 0.1317, 0.1912], ["N", "2i", 0.2636, 0.2492, 0.7146], ["H", "2i", 0.028, 0.6964, 0.8542], ["H", "2i", 0.099, 0.4075, 0.7021], ["H", "2i", 0.153, 0.4934, 0.1253], ["H", "2i", 0.2861, 0.9738, 0.2324], ["H", "2i", 0.2762, 0.6025, 0.677], ["H", "2i", 0.3007, 0.4533, 0.3611], ["H", "2i", 0.3657, 0.7121, 0.3017], ["H", "2i", 0.4243, 0.5571, 0.1012], ["H", "2i", 0.4417, 0.1055, 0.7225], ["H", "2i", 0.4393, 0.3147, 0.3908], ["H", "2i", 0.4404, 0.5851, 0.867], ["H", "2i", 0.48, 0.1493, 0.2165], ["C", "2i", 0.0861, 0.2746, 0.1601], ["C", "2i", 0.1872, 0.3792, 0.1491], ["C", "2i", 0.2183, 0.3853, 0.7023], ["C", "2i", 0.2617, 0.09, 0.2088], ["C", "2i", 0.3177, 0.493, 0.6885], ["C", "2i", 0.3315, 0.3358, 0.1716], ["C", "2i", 0.3687, 0.1881, 0.1997], ["C", "2i", 0.4102, 0.2165, 0.7135], ["C", "2i", 0.4193, 0.4296, 0.3203], ["C", "2i", 0.4412, 0.4411, 0.1713], ["C", "2i", 0.4708, 0.4604, 0.6873], ["C", "2i", 0.4838, 0.6817, 0.2999], ["Sb", "2i", 0.0675, 0.0565, 0.7697], ["I", "2i", 0.0319, 0.7289, 0.4655], ["I", "2i", 0.1985, 0.8299, 0.0312], ["I", "2i", 0.2866, 0.9445, 0.6008]], "relaxed_in": "r²SCAN+rVV10", "starting_structure": "a measured one from the Crystallography Open Database"}, "ground_state": {"method": "r²SCAN+rVV10", "program": "dft", "energy_above_hull_meV_per_atom": 182, "magnetic_order": "none"}, "notes_on_the_results": {"notes": ["By Löwdin's projections, Sb's valence shell holds 1.95 s and 2.26 p electrons, of which the p orbital along the axis of Vzz holds 0.62 electrons, and the two across it 0.82 each on average. These counts move charge from anions to cations, so they compare only between sites with like neighbours, and to about 0.03 electron. In our tests an imbalance of under 0.2 electron followed the gradient poorly. In a few test crystals an s electron was worth about −19 mm/s of shift, and a p electron +1.", "The remaining notes are on the crystal's structure and ground state.", "The ground state's band edges weren't searched for again with spin–orbit coupling, so its gap with that may be too wide."]}, "run_times": {"this_property": ["r²SCAN+rVV10 single point with electric field gradients (60 atoms, 48 k-points): 35 s on 16 vCPUs (AMD EPYC).", "r²SCAN+rVV10 single point (60 atoms, 48 k-points): 61 s on 16 vCPUs (AMD EPYC).", "Together these used 26 vCPU-minutes."]}}